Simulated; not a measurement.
{"formula": "Ca3Mg7Ir4", "space_group": "C2/m", "property": "orbital make-up of the electronic states", "method": {"name": "r²SCAN, with Löwdin's projections of the states", "program": "our DFT code", "known_error": "In our tests on 61 crystals, our DFT code and VASP agreed within 0.05 eV on a centre and 1 point on a share nine times in ten, but another choice of orbitals often changes a share by 10 to 60% of itself, and typically moves a centre by 0.1 eV, or by 0.3 for an early metal's d and 0.7 for a metal's p."}, "notes": ["Our DFT code projects the states on free atoms' orbitals, made orthogonal by Löwdin's method, and our own script averages over energy, so counts and shares are approximate.", "A shell's centre is the mean energy of the middle 80% of its filled states, over all its element's atoms, and its marks are the means around their 10% and 90% points. Its count includes its share of the bonds, so a formally empty shell has one too.", "Energies are from the Fermi level, and states are counted down to −12 eV. A shell may have gaps between its marks, so its centre is a mean and needn't be a level. Weight in a distant band can pull a mark far out, and the centre too.", "Densities of states are of both spins, and are converged to about 5%, except beside narrow peaks and in dips. Those at the Fermi level are averaged over about 0.1 eV, so beside a steep edge they take in its tail.", "The empty d shell of Ca is projected on for the shares, and not for the counts.", "The d shell of Ca is wide enough to take in part of the neighbours' states, so its weight at the Fermi level can be too high.", "These states are calculated without spin–orbit coupling, which would split Ir 5d."], "caution": "Some of these results are doubtful; see the notes after them.", "structure": {"cell": {"a": 16.059, "b": 4.311, "c": 10.284, "beta": 125.7}, "sites": [["Ca", "2a", 0, 0, 0], ["Ca", "4i", 0.3063, 0, 0.289], ["Mg", "2c", 0, 0, 0.5], ["Mg", "4i", 0.1697, 0, 0.4197], ["Mg", "4i", 0.3133, 0, 0.9814], ["Mg", "4i", 0.4877, 0, 0.7246], ["Ir", "4i", 0.1029, 0, 0.812], ["Ir", "4i", 0.3284, 0, 0.7321]], "relaxed_in": "r²SCAN", "starting_structure": "a calculated one from the Alexandria database"}, "values": {"filled_shells": {"Ir 5d": {"electrons_per_atom": 8.9, "centre_eV": -1.85, "lower_mark_eV": -2.8, "upper_mark_eV": -1.1}}, "states_at_the_fermi_level_per_eV_per_atom": 0.28, "mean_states_per_eV_per_atom_in_ranges_from_the_fermi_level": {"−1.5 to 0 eV": 0.71, "−0.3 to 0 eV": 0.34, "0 to 0.3 eV": 0.29, "0 to 1.5 eV": 0.41}, "shares_at_the_fermi_level_percent": {"Ir 5d": 29, "Ca 3d": 14, "the rest": 57}, "states_at_the_fermi_level_per_eV_per_atom_of_its_element": {"Ca 3d": 0.18, "Ir 5d": 0.28}}, "ground_state": {"method": "r²SCAN", "program": "our DFT code", "energy_above_hull_meV_per_atom": 69, "magnetic_order": "none"}, "notes_on_the_results": {"notes": ["Within 1.5 eV of the Fermi level the density of states, per eV and atom and averaged over about 0.1 eV, is highest (2.04) at −1.40 eV. It stays above half of that from −2.48 to −1.23 eV, which reaches beyond those 1.5 eV. Within 1.5 eV of the Fermi level it is lowest (0.28) at the Fermi level.", "The rest of the states lies in shells that aren't named, such as most elements' outer s, or in no orbital, as between the atoms. At the Fermi level it is so large that the named shells are a poor description. Most metals' empty p shells aren't projected on, so their neighbours' counts and shares take in part of that weight."]}, "run_times": {"this_property": ["Our DFT code, r²SCAN single point with density of states, 2 runs (14 atoms, 9×9×9 k-mesh, 17×17×17 k-mesh for the density of states): 2.6 to 2.8 min each on 16 vCPUs (AMD EPYC).", "Of these, the runs added for the analysis of the shells (methods run: r²SCAN) used 45 vCPU-minutes.", "Of these, the runs added for the analysis of the Fermi level (methods run: r²SCAN) used 42 vCPU-minutes.", "A calculation may also rest on runs that weren't added for it."]}}